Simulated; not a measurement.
{"title": "H₂O breaking the Si–N back bond (to *N) of (*N)₂(*NH)Si(OH), with a second H₂O as the proton's relay, on β-Si₃N₄(0001) with 6.0 OH and 6.0 NH per nm²", "sort": "cleavage of a back bond", "process": "chemical etching, by neutral molecules or atoms in a vacuum, with no ions, light or solvent", "equation": "(*N)₂(*NH)Si(OH) + H₂O(g) + H₂O(g) → (*N)(*NH)Si(OH)₂ + *NH + H₂O(g)", "notation": "A star marks an atom that is bound to the rest of the solid, a dot a dangling bond, and (g) one molecule or atom in the gas.", "surface": "β-Si₃N₄(0001) with 6.0 OH and 6.0 NH per nm².", "molecules": ["H₂O, water"], "series": [{"series": "A molecule breaks one of a surface atom's bonds (the proton's relay: H₂O; the surface: β-Si₃N₄(0001) with 6.0 OH and 6.0 NH per nm²; the site: 1; the bond: to *N (a back bond); the atom's end groups: (OH); the atom's bonds to the solid: 3)", "what_changes": "the etchant", "here": "H₂O"}, {"series": "A molecule breaks one of a surface atom's bonds (the etchant: H₂O; the surface: β-Si₃N₄(0001) with 6.0 OH and 6.0 NH per nm²; the site: 1; the bond: to *N (a back bond); the atom's end groups: (OH); the atom's bonds to the solid: 3)", "what_changes": "the proton's relay", "here": "H₂O"}, {"series": "A molecule breaks one of a surface atom's bonds (the etchant: H₂O; the proton's relay: H₂O; the surface: β-Si₃N₄(0001) with 6.0 OH and 6.0 NH per nm²; the site: 1; the atom's end groups: (OH); the atom's bonds to the solid: 3; the kind of bond: one to the solid)", "what_changes": "the bond", "here": "to *N (a back bond)"}, {"series": "A molecule breaks one of a surface atom's bonds (the etchant: H₂O; the proton's relay: H₂O; the atom's end groups: (OH); the atom's bonds to the solid: 3; the kind of bond: one to the solid)", "what_changes": "the surface and its site, and where an atom has unlike bonds the one that breaks", "here": "β-Si₃N₄(0001) with 6.0 OH and 6.0 NH per nm²; site 1; (*N)₂(*NH)Si(OH); bond to *N (a back bond)"}, {"series": "A molecule breaks one of a surface atom's bonds (the etchant: H₂O; the proton's relay: H₂O; the surface: β-Si₃N₄(0001) with 6.0 OH and 6.0 NH per nm²; the site: 1; the atom's end groups at first: (OH); the kind of bond: one to the solid; the earlier steps' gas: H₂O)", "what_changes": "the number of earlier steps on that atom, and where an atom has unlike bonds the one that breaks", "here": "0, (*N)₂(*NH)Si(OH), bond to *N (a back bond)"}], "method": {"slab": "The slab was cut from the bulk crystal, with five atomic planes. Its lowest layers are held at the bulk's places, and their cut bonds are capped with H. Its top was annealed with the learned potential PET-MAD-S 1.6, and r²SCAN+rVV10 then chose among several forms. For this record DFT relaxed all but the 60 held atoms of the slab's 150 (Si₄₅N₆₀H₃₆O₉), in a periodic cell of 13.16 by 13.16 Å at 120° (1.50 nm²) that is 25 Å high. The cell's sides and the held atoms' places were set beforehand, with our DFT code, another plane-wave PAW code.", "dft": "Plane-wave PAW DFT in VASP 6.6.1, with a cutoff of 500 eV, the Γ point alone, Gaussian smearing of 0.01 eV and a dipole correction. Each gas is one molecule in a box, at the same cutoff. The PAW datasets are VASP's H_GW, N_GW_new, O_GW_new and Si, whose projectors are applied in real space on slabs. Structures were converged on r²SCAN+rVV10's own forces, to 0.03 eV/Å unless a doubt says otherwise, by our optimiser, in which a learned potential only chooses the next point. A few later relaxations took BFGS steps instead. Each energy is then a single point from a fresh start, with its total moment held at a whole number. Where a closed shell on a slab had orbitals that polarise easily, or a narrow gap, a start with opposed moments was tried too, and a triplet if that won, if the gap was narrow or, in r²SCAN+rVV10, if one atom had filled and empty levels close together. A molecule with a small gap was tried at other total moments. Other methods began from r²SCAN+rVV10's moments, and on a slab kept an open shell's total. The lowest state is given, and that search can miss a lower one. The values in HSE06-D3(BJ), rev-vdW-DF2 and RPBE are such single points on r²SCAN+rVV10's structures, and not those methods' own minima or saddles. RPBE has no dispersion term, so can put a state that dispersion binds, as it does a large adsorbed molecule, far too high. Short launches in RPBE start each run, seed its spins, and print the charges of r²SCAN+rVV10's orbitals, which they then hold still. Their energies and forces, of which VASP can warn, aren't used. HSE06's exact exchange is on VASP's coarser grid (PRECFOCK = Fast), which by an estimate puts about 1% of such cases off by 0.02 to 0.05 eV, or over 10% of a small value.", "search": "Paths were searched with the potential PET-MAD (PET-MAD-S 1.6, learned from r²SCAN without spin), with D3(BJ) added. From 2 choices of reacting atoms it relaxed 176 poses with the bonds half made, tried to climb from 26 of them to saddles, and drove the bonds from 16 other starts, and found 21 paths, repeats included. 6 of the lowest paths were then tried in DFT. The record gives one that runs downhill from the gas if there is one, and otherwise the lowest, preferring those without side reactions. Each saddle has a negative curvature in DFT, and was followed down on both sides. A lower path, or another reaction altogether, may exist. Any barrier between the gas and the path's start wasn't searched for in DFT. Beside those counts, a second search from 34 new starts, with another learned potential, offered DFT two further paths. The lowest product was also sought by a second search, from new starts. Adsorbed forms were then sought again, by 234 relaxations on PET-MAD, this time also keeping those in which a proton passes to a base. DFT relaxed none of the new forms.", "clusters": "A value “on a cluster” is the slab's in HSE06-D3(BJ), plus the named method's less HSE06-D3(BJ)'s on H15N3O3Si3, which is cut from each structure around the reacting atoms, with H on its 9 cut bonds. A gas is its own cluster. Those runs are PySCF's, all-electron and scalar-relativistic (X2C), with density fitting and no counterpoise correction. The functionals are in x2c-TZVPPall with added diffuse functions, and the VV10 and rVV10 terms are evaluated on densities that were converged without them. CCSD(T) is on restricted Hartree–Fock orbitals in x2c-TZVPPall, with a frozen core, and without the empty natural orbitals that MP2 and HSE06 hardly fill. MP2 adds those orbitals and the step to x2c-QZVPPall with diffuse functions, without extrapolating. Whatever the cluster leaves out, such as most of a molecule's binding by dispersion, stays the hybrid's. As a test of the cut, the change from r²SCAN+rVV10 to HSE06-D3(BJ) in the barrier differs by 0.00 eV between cluster and slab, or 0% of that value. In six steps of deposition, ωB97M-V's values on a cluster lay a mean 0.07 eV (6%) from its values on the whole slab in our DFT code, mostly binding more, and 0.19 eV (25%) for one adsorption.", "zero_point_terms": "They are harmonic, from the vibrations of 15 atoms at and around the reacting bonds, with all the others held. DFT's are from central differences of 0.03 Å, which soften the turning of an X–H, so that a free H₂'s or HF's reads up to about 200i cm⁻¹. "}, "known_errors": ["Where 17 saddles from the same search were set against experiments, mostly for small molecules on silicon and metals, r²SCAN+rVV10's energy from the gas was off by 0.38 eV on average (70% of their mean size), and too low in 16. Against seven measured activation energies of eliminations from silanes, halodisilanes and germanes in the gas, r²SCAN+rVV10 with zero-point terms was off by 0.18 eV on average (8%), and missed our mark on the changes between like reactions (0.28 eV off, or about 100% of their mean size). On those molecules ωB97M-V (7%) and CCSD(T) (5%) met our marks. The highest step of one atom's removal didn't predict the measured activation energies of eight whole etches of Si and SiO₂, and missed our mark. Three of those, all by halogens or their atoms, had a stage for which no path to a stable product was found, and the other five were off by 0.8 eV on average (about 80%). These checks, and any counts of repeated searches, are from calculations in our DFT code, another code. The quickest 26 of 28 steps that were searched afresh in both codes had the same sort of outcome, though in one a search found only a part of the path. Their r²SCAN+rVV10 barriers and other energies differed by a mean 0.018 eV (under 2%), and by at most 0.05 eV but for two reaction energies (0.13 and 0.28 eV), whose searches probably found different products. The other 2 weren't compared.", "In a random 44 steps with a whole barrier, a harder search from another seed moved that by a mean 0.04 eV (3%), and lowered no highest saddle by over 0.05 eV, but in two it found only a barrier 0.3 or 0.5 eV (5 or 48%) higher. Of eight with a partial or stray path, it lowered one by 1.05 eV (75% of those barriers' mean). Of 11 with no barrier, it gave a saddle in one. ", "Energies are electronic ones, extrapolated to no smearing, with no zero-point, thermal or entropy terms and no spin–orbit coupling. They hold for this slab and coverage, and the slab's size wasn't varied for this case.", "A lower adsorbed form may still lie nearby. "], "reacting_bonds": {"mechanism_searched": "The reacting Si atom gains OH, and the N atom from which it parts gains H. The proton goes by way of a second H₂O, which takes it and gives up one of its own.", "site_and_mechanism": "by a relay", "bonds_to_form": ["Si85–O151", "O154–H152", "N94–H155"], "bonds_to_break": ["O151–H152", "O154–H155", "Si85–N94"]}, "outcome": "Two saddles were found on the path.", "values": [{"quantity": "barrier", "definition": "The energy of saddle 1 less that of the path's start. It's the path's largest rise from a minimum to a later saddle.", "eV": {"r²SCAN+rVV10": 2.09, "CCSD(T) on a cluster": 2.33, "HSE06-D3(BJ)": 2.23, "rev-vdW-DF2": 2.02, "RPBE": 2.39, "ωB97M-V on a cluster": 2.31}, "agreement": "The slab's 3 methods with dispersion span 0.21 eV, or 10% of r²SCAN+rVV10's value.", "zero_point_term_to_add_eV": {"r²SCAN+rVV10": -0.09}}, {"quantity": "saddle's energy from the gas", "definition": "The energy of saddle 1 less that of the reactants apart. It's negative where the saddle lies below the gas's level.", "eV": {"r²SCAN+rVV10": 0.83, "CCSD(T) on a cluster": 1.26, "HSE06-D3(BJ)": 1.09, "rev-vdW-DF2": 0.88, "RPBE": 1.91, "ωB97M-V on a cluster": 1.18}, "agreement": "The slab's 3 methods with dispersion agree on the sign, and span 0.26 eV, or 31% of r²SCAN+rVV10's value. RPBE, without dispersion, has the same sign as r²SCAN+rVV10.", "zero_point_term_to_add_eV": {"r²SCAN+rVV10": 0.1}}, {"quantity": "reverse barrier", "definition": "The energy of saddle 1 less that of intermediate 2. It's the largest such rise on the way back from the path's end.", "eV": {"r²SCAN+rVV10": 0.97, "CCSD(T) on a cluster": 1.2, "HSE06-D3(BJ)": 1.05, "rev-vdW-DF2": 0.79, "RPBE": 0.73, "ωB97M-V on a cluster": 1.2}, "agreement": "The slab's 3 methods with dispersion span 0.26 eV, or 27% of r²SCAN+rVV10's value.", "zero_point_term_to_add_eV": {"r²SCAN+rVV10": -0.11}}, {"quantity": "adsorption energy", "definition": "The energy of the path's start less that of the reactants apart. It's negative where the gas binds, before it reacts. Only places near the reacting sites were searched.", "eV": {"r²SCAN+rVV10": -1.26, "CCSD(T) on a cluster": -1.07, "HSE06-D3(BJ)": -1.14, "rev-vdW-DF2": -1.14, "RPBE": -0.48, "ωB97M-V on a cluster": -1.13}, "agreement": "The slab's 3 methods with dispersion agree on the sign, and span 0.12 eV, or 10% of r²SCAN+rVV10's value. RPBE, without dispersion, has the same sign as r²SCAN+rVV10.", "zero_point_term_to_add_eV": {"r²SCAN+rVV10": 0.2}}, {"quantity": "reaction energy", "definition": "The energy of the products apart less that of the reactants apart. It's negative where the step releases energy. The surface after was relaxed from this path's end, and may not be in its lowest form.", "eV": {"r²SCAN+rVV10": 0.49, "CCSD(T) on a cluster": 0.63, "HSE06-D3(BJ)": 0.61, "rev-vdW-DF2": 0.65, "RPBE": 1.38, "ωB97M-V on a cluster": 0.56}, "agreement": "The slab's 3 methods with dispersion agree on the sign, and span 0.16 eV, or 33% of r²SCAN+rVV10's value. RPBE, without dispersion, has the same sign as r²SCAN+rVV10.", "zero_point_term_to_add_eV": {"r²SCAN+rVV10": 0.12}}, {"quantity": "reaction energy to the lowest product found", "definition": "The same equation's energy, to the lowest product of a separate search over sites and conformers, which a learned potential proposed and DFT relaxed. No path to that product was calculated. This case's series take this value. Its route or site: by a relay. In it N79 is bonded to H155, Si43 and Si67; Si85 is bonded to O133, O151, N99 and N94; O151 is bonded to H153 and Si85; H155 is bonded to N79.", "eV": {"r²SCAN+rVV10": -0.04, "HSE06-D3(BJ)": 0.11, "rev-vdW-DF2": 0.07, "RPBE": 0.43}, "agreement": "The slab's 3 methods with dispersion disagree on the sign, and span 0.15 eV. RPBE, without dispersion, has the opposite sign to r²SCAN+rVV10."}, {"quantity": "reaction energy before anything leaves", "definition": "The energy of the path's end less that of the reactants apart. In r²SCAN+rVV10 the path's end lies 0.17 eV above the lowest adsorbed product found.", "eV": {"r²SCAN+rVV10": 0.02, "CCSD(T) on a cluster": 0.24, "HSE06-D3(BJ)": 0.19, "rev-vdW-DF2": 0.22, "RPBE": 1.24, "ωB97M-V on a cluster": 0.13}, "agreement": "The slab's 3 methods with dispersion agree on the sign, and span 0.20 eV.", "zero_point_term_to_add_eV": {"r²SCAN+rVV10": 0.18}}, {"quantity": "desorption energy of what leaves", "definition": "The energy of the products apart less that of the path's end. It includes the surface's relaxation afterwards, and no barrier to it was searched for. In r²SCAN+rVV10 its surface after the step lies 0.53 eV above the lowest product found, so a better way to the gas may need up to that much less. In r²SCAN+rVV10 the path's end lies 0.17 eV above the lowest adsorbed product found.", "eV": {"r²SCAN+rVV10": 0.47, "CCSD(T) on a cluster": 0.39, "HSE06-D3(BJ)": 0.42, "rev-vdW-DF2": 0.43, "RPBE": 0.14, "ωB97M-V on a cluster": 0.43}, "agreement": "The slab's 3 methods with dispersion agree on the sign, and span 0.05 eV, or 11% of r²SCAN+rVV10's value. RPBE, without dispersion, has the same sign as r²SCAN+rVV10.", "zero_point_term_to_add_eV": {"r²SCAN+rVV10": -0.06}}, {"quantity": "reaction energy to the lowest adsorbed product found", "definition": "The energy of a lower form of the path's end less that of the reactants apart. It's the same as intermediate 2. The atoms that are to leave lie up to 3.9 Å from their places at the path's end, and the others up to 0.6 Å. No bond's length differs by over 15%. This adsorbed product's surface isn't in the lowest product's form, on which a lower adsorbed state probably exists.", "eV": {"r²SCAN+rVV10": -0.15, "HSE06-D3(BJ)": 0.04, "rev-vdW-DF2": 0.09, "RPBE": 1.18}, "agreement": "The slab's 3 methods with dispersion disagree on the sign, and span 0.24 eV, or 160% of r²SCAN+rVV10's value. RPBE, without dispersion, has the opposite sign to r²SCAN+rVV10.", "zero_point_term_to_add_eV": {"r²SCAN+rVV10": 0.21}}, {"quantity": "desorption energy from the lowest adsorbed product found", "definition": "The energy of the products apart less that of this adsorbed product. It includes the surface's relaxation afterwards, and no barrier to it was searched for. It ends at the path's own surface after the step. In r²SCAN+rVV10 its surface after the step lies 0.53 eV above the lowest product found, so a better way to the gas may need up to that much less.", "eV": {"r²SCAN+rVV10": 0.63, "HSE06-D3(BJ)": 0.58, "rev-vdW-DF2": 0.56, "RPBE": 0.2}, "agreement": "The slab's 3 methods with dispersion agree on the sign, and span 0.07 eV, or 11% of r²SCAN+rVV10's value. RPBE, without dispersion, has the same sign as r²SCAN+rVV10.", "zero_point_term_to_add_eV": {"r²SCAN+rVV10": -0.1}}], "rate_constants": {"about": "log₁₀ of rates in s⁻¹ over one saddle at one site, by harmonic transition-state theory. Each takes its method's energies, and r²SCAN+rVV10's quantum vibrations of the atoms that the zero-point terms cover, with those under 50 cm⁻¹ raised to that. The spread is that of the methods with dispersion. It isn't the whole error, since tunnelling, other paths, anharmonic motion and the other atoms' entropy are left out. None is given where a barrier is too low for the theory, or from a molecule that the method binds by under 3kT. They haven't been checked against measurements, and aren't rates of growth or etching.", "tables": [{"of": "From the path's start over saddle 1. The molecule can desorb instead, so this doesn't rank gases by how readily they react.", "rates": [{"celsius": 25, "log10_per_second": {"r²SCAN+rVV10": -22.1, "CCSD(T) on a cluster": -26.2, "HSE06-D3(BJ)": -24.4, "rev-vdW-DF2": -20.8, "RPBE": -27.1, "ωB97M-V on a cluster": -25.8}, "spread_in_decades": 5.4}, {"celsius": 250, "log10_per_second": {"r²SCAN+rVV10": -7.8, "CCSD(T) on a cluster": -10.1, "HSE06-D3(BJ)": -9.1, "rev-vdW-DF2": -7.1, "RPBE": -10.6, "ωB97M-V on a cluster": -9.9}, "spread_in_decades": 3.0}, {"celsius": 600, "log10_per_second": {"r²SCAN+rVV10": -0.2, "CCSD(T) on a cluster": -1.6, "HSE06-D3(BJ)": -1.0, "rev-vdW-DF2": 0.2, "RPBE": -1.9, "ωB97M-V on a cluster": -1.5}, "spread_in_decades": 1.8}]}, {"of": "Backwards from intermediate 2 over saddle 1. The molecule can desorb instead, so this doesn't rank gases by how readily they react.", "rates": [{"celsius": 25, "log10_per_second": {"r²SCAN+rVV10": -2.8, "CCSD(T) on a cluster": -6.5, "HSE06-D3(BJ)": -4.0, "rev-vdW-DF2": 0.4, "RPBE": 1.4, "ωB97M-V on a cluster": -6.5}, "spread_in_decades": 6.9}, {"celsius": 250, "log10_per_second": {"r²SCAN+rVV10": 3.4, "CCSD(T) on a cluster": 1.2, "HSE06-D3(BJ)": 2.6, "rev-vdW-DF2": 5.2, "RPBE": null, "ωB97M-V on a cluster": 1.2}, "spread_in_decades": 4.0}, {"celsius": 600, "log10_per_second": {"r²SCAN+rVV10": 6.6, "CCSD(T) on a cluster": 5.3, "HSE06-D3(BJ)": 6.2, "rev-vdW-DF2": 7.7, "RPBE": null, "ωB97M-V on a cluster": 5.3}, "spread_in_decades": 2.4}]}]}, "notes": ["Where two minima follow each other on the path, the saddle between them wasn't located. They can differ in conformation or in bonding."], "states": {"about": "All of these are r²SCAN+rVV10's, unless a key names another method. An atom's number is its place in the cell, and a bonded neighbour is any atom within about 1.3 times the sum of the covalent radii, which at a saddle can be a mere contact. Energies count from the surface before the step, with any arriving gas far away. An imaginary wavenumber is from DFT's curvature along a direction that the optimiser's model gave, so its size is roughly a lower limit. Stiff vibrations are the harmonic ones above 1300 cm⁻¹, of the atoms around the reacting bonds alone. A slab's gap and edges are those of the whole thin slab at its k-points, surface states and underside included, so they aren't the material's own. Where a molecule has no bound empty level, its LUMO is a state of its box. The dipole is the whole cell's, and is positive where its positive end is on top. Bader's charges are from VASP's smooth valence density, in basins that critic2 found, and in tests lay up to 0.23 e from those of our DFT code (about 6% of Si's, and 10% of H's). ", "in_order": [{"state": "the surface before the step", "is": "a minimum", "lengths_Å": {"Si85–N94": 1.72}, "stiff_vibrations_per_cm": [3405, 3608], "bonded_neighbours_Å": {"Si85": "O133 1.63, N99 1.72, N94 1.72, N79 1.74", "N94": "Si88 1.72, Si91 1.72, Si85 1.72"}, "bader_charges_e": {"Si85": 3.13, "N94": -2.31}, "gap_eV": {"r²SCAN+rVV10": 4.63, "HSE06-D3(BJ)": 5.02}, "band_edges_from_the_vacuum_eV": {"r²SCAN+rVV10": {"highest_filled": -6.62, "lowest_empty": -1.99}, "HSE06-D3(BJ)": {"highest_filled": -7.26, "lowest_empty": -2.24}}, "dipole_e_Å": -1.22}, {"state": "the first arriving gas", "is": "a molecule of H₂O", "lengths_Å": {"O151–H152": 0.96}, "stiff_vibrations_per_cm": [1629, 3778, 3882], "bonded_neighbours_Å": {"O151": "H152 0.96, H153 0.96", "H152": "O151 0.96"}, "bader_charges_e": {"O151": -1.25, "H152": 0.62}, "homo_lumo_gap_eV": {"r²SCAN+rVV10": 7.19, "HSE06-D3(BJ)": 7.95}}, {"state": "the second arriving gas", "is": "a molecule of H₂O", "lengths_Å": {"O154–H155": 0.96}, "stiff_vibrations_per_cm": [1629, 3778, 3882], "bonded_neighbours_Å": {"O154": "H155 0.96, H156 0.96", "H155": "O154 0.96"}, "bader_charges_e": {"O154": -1.25, "H155": 0.62}, "homo_lumo_gap_eV": {"r²SCAN+rVV10": 7.19, "HSE06-D3(BJ)": 7.95}}, {"state": "the path's start", "is": "a minimum", "energy_eV": -1.26, "lengths_Å": {"Si85–O151": 3.56, "O154–H152": 1.68, "N94–H155": 3.14, "O151–H152": 1.0, "O154–H155": 0.98, "Si85–N94": 1.73}, "stiff_vibrations_per_cm": [1633, 1676, 3141, 3517, 3562, 3578, 3743, 3815], "bonded_neighbours_Å": {"Si85": "O133 1.64, N99 1.70, N94 1.73, N79 1.73", "N94": "Si91 1.71, Si88 1.72, Si85 1.73", "O151": "H153 0.96, H152 1.00", "H152": "O151 1.00", "O154": "H156 0.97, H155 0.98", "H155": "O154 0.98"}, "bader_charges_e": {"Si85": 3.13, "N94": -2.32, "O151": -1.32, "H152": 0.69, "O154": -1.3, "H155": 0.68, "sum over the atoms from the gas": 0.03}, "gap_eV": {"r²SCAN+rVV10": 4.64, "HSE06-D3(BJ)": 5.02}, "dipole_e_Å": -0.81}, {"state": "saddle 1", "is": "a saddle", "energy_eV": 0.83, "lengths_Å": {"Si85–O151": 1.94, "O154–H152": 1.05, "N94–H155": 1.31, "O151–H152": 1.45, "O154–H155": 1.23, "Si85–N94": 1.83}, "angles_deg": {"H152–O151–Si85": 107, "N94–Si85–O151": 93, "O151–H152–O154": 151, "H155–O154–H152": 88, "O154–H155–N94": 170, "Si85–N94–H155": 102}, "imaginary_wavenumber_per_cm": 834, "stiff_vibrations_per_cm": [1476, 1571, 1679, 2433, 3463, 3763, 3789, 3791], "bonded_neighbours_Å": {"Si85": "O133 1.69, O151 1.94, N99 1.73, N94 1.83, N79 1.87", "N94": "H155 1.31, Si91 1.77, Si88 1.78, Si85 1.83", "O151": "H153 0.96, Si85 1.94", "H152": "O154 1.05", "O154": "H156 0.96, H152 1.05, H155 1.23", "H155": "O154 1.23, N94 1.31"}, "bader_charges_e": {"Si85": 3.13, "N94": -2.19, "O151": -1.38, "H152": 0.68, "O154": -1.28, "H155": 0.57}, "gap_eV": {"r²SCAN+rVV10": 4.64, "HSE06-D3(BJ)": 5.04}, "dipole_e_Å": -0.77}, {"state": "intermediate 1", "is": "a minimum", "energy_eV": 0.64, "lengths_Å": {"Si85–O151": 1.81, "O154–H152": 0.97, "N94–H155": 1.07, "O151–H152": 2.02, "O154–H155": 1.74, "Si85–N94": 1.88}}, {"state": "saddle 2", "is": "a saddle", "energy_eV": 0.78, "lengths_Å": {"Si85–O151": 1.8, "O154–H152": 0.96, "N94–H155": 1.04, "O151–H152": 3.43, "O154–H155": 1.89, "Si85–N94": 1.9}, "angles_deg": {"H152–O151–Si85": 110, "N94–Si85–O151": 97, "O151–H152–O154": 65, "H155–O154–H152": 146, "O154–H155–N94": 169, "Si85–N94–H155": 98}, "imaginary_wavenumber_per_cm": 356, "stiff_vibrations_per_cm": [1615, 3120, 3498, 3632, 3723, 3797, 3847], "bonded_neighbours_Å": {"Si85": "O133 1.71, O151 1.80, N99 1.72, N79 1.89, N94 1.90", "N94": "H155 1.04, Si88 1.82, Si91 1.82, Si85 1.90", "O151": "H153 0.96, Si85 1.80", "H152": "O154 0.96", "O154": "H152 0.96, H156 0.97", "H155": "N94 1.04"}, "bader_charges_e": {"Si85": 3.14, "N94": -2.08, "O151": -1.46, "H152": 0.65, "O154": -1.3, "H155": 0.52}, "gap_eV": {"r²SCAN+rVV10": 4.64, "HSE06-D3(BJ)": 5.02}, "dipole_e_Å": -0.63}, {"state": "intermediate 2", "is": "a minimum", "energy_eV": -0.15, "lengths_Å": {"Si85–O151": 1.65, "O154–H152": 0.98, "N94–H155": 1.01, "O151–H152": 3.98, "O154–H155": 2.62, "Si85–N94": 3.01}, "stiff_vibrations_per_cm": [1660, 3477, 3501, 3524, 3645, 3711, 3836], "bonded_neighbours_Å": {"Si85": "O151 1.65, O133 1.66, N99 1.70, N79 1.73", "N94": "H155 1.01, Si91 1.68, Si88 1.70", "O151": "H153 0.96, Si85 1.65", "H152": "O154 0.98", "O154": "H156 0.96, H152 0.98", "H155": "N94 1.01"}, "bader_charges_e": {"Si85": 3.15, "N94": -2.04, "O151": -1.48, "H152": 0.68, "O154": -1.33, "H155": 0.49}, "gap_eV": {"r²SCAN+rVV10": 4.65, "HSE06-D3(BJ)": 5.05}, "dipole_e_Å": -0.73}, {"state": "the path's end", "is": "a minimum", "energy_eV": 0.02, "lengths_Å": {"Si85–O151": 1.66, "O154–H152": 0.96, "N94–H155": 1.01, "O151–H152": 5.08, "O154–H155": 2.19, "Si85–N94": 2.88}, "stiff_vibrations_per_cm": [1645, 3511, 3512, 3554, 3598, 3739, 3827], "bonded_neighbours_Å": {"Si85": "O133 1.65, O151 1.66, N99 1.70, N79 1.74", "N94": "H155 1.01, Si91 1.70, Si88 1.70", "O151": "H153 0.96, Si85 1.66", "H152": "O154 0.96", "O154": "H152 0.96, H156 0.97", "H155": "N94 1.01"}, "bader_charges_e": {"Si85": 3.15, "N94": -2.01, "O151": -1.47, "H152": 0.63, "O154": -1.29, "H155": 0.47}, "gap_eV": {"r²SCAN+rVV10": 4.65, "HSE06-D3(BJ)": 5.05}, "dipole_e_Å": -0.76}, {"state": "the surface after the step", "is": "a minimum", "lengths_Å": {"Si85–O151": 1.66, "N94–H155": 1.01, "Si85–N94": 2.9}, "stiff_vibrations_per_cm": [3503, 3506, 3669, 3810], "bonded_neighbours_Å": {"Si85": "O151 1.66, O133 1.67, N99 1.70, N79 1.73", "N94": "H155 1.01, Si91 1.70, Si88 1.70", "O151": "H153 0.97, Si85 1.66", "H155": "N94 1.01"}, "bader_charges_e": {"Si85": 3.15, "N94": -2.01, "O151": -1.49, "H155": 0.48}, "gap_eV": {"r²SCAN+rVV10": 4.64, "HSE06-D3(BJ)": 5.05}, "band_edges_from_the_vacuum_eV": {"r²SCAN+rVV10": {"highest_filled": -6.28, "lowest_empty": -1.63}, "HSE06-D3(BJ)": {"highest_filled": -6.91, "lowest_empty": -1.86}}, "dipole_e_Å": -0.93}, {"state": "the leaving gas", "is": "a molecule of H₂O", "lengths_Å": {"O154–H152": 0.96}, "stiff_vibrations_per_cm": [1636, 3783, 3887], "bonded_neighbours_Å": {"H152": "O154 0.96", "O154": "H156 0.96, H152 0.96"}, "bader_charges_e": {"H152": 0.62, "O154": -1.25}, "homo_lumo_gap_eV": {"r²SCAN+rVV10": 7.2, "HSE06-D3(BJ)": 7.96}}]}, "structures": {"about": "Positions in Å of the reacting groups and the atoms that hold them, with the vacuum along +z. The minima and saddles are r²SCAN+rVV10's. The slab is periodic in its plane, so two bonded atoms may be printed a cell apart.", "the path's start": "N79 1.98 1.40 11.54; Si85 1.55 2.21 13.00; Si88 3.90 4.03 13.01; Si91 1.15 5.16 13.00; N94 2.20 3.81 13.15; N99 -0.13 2.37 12.94; O133 2.13 1.43 14.32; O151 -0.09 0.74 15.80; H152 0.13 1.67 16.09; H153 -0.21 0.22 16.60; O154 0.79 3.21 16.26; H155 0.46 3.98 15.75; H156 1.66 3.04 15.88", "saddle 1": "N79 1.93 1.42 11.66; Si85 1.49 2.15 13.32; Si88 3.96 4.02 12.99; Si91 1.13 5.17 13.01; N94 2.23 3.82 13.36; N99 -0.17 2.43 12.91; O133 2.63 1.18 14.11; O151 0.87 2.26 15.16; H152 1.75 3.19 15.86; H153 0.02 2.66 15.34; O154 2.33 4.07 15.88; H155 2.34 4.04 14.65; H156 3.23 3.91 16.18", "saddle 2": "N79 1.94 1.41 11.65; Si85 1.45 2.07 13.35; Si88 3.99 4.02 12.99; Si91 1.11 5.18 13.01; N94 2.23 3.80 13.40; N99 -0.15 2.45 12.85; O133 2.71 1.16 14.08; O151 0.75 2.09 15.02; H152 2.79 3.85 17.13; H153 0.95 2.84 15.59; O154 2.68 4.24 16.26; H155 2.27 3.92 14.44; H156 3.56 4.53 15.97", "the path's end": "N79 1.82 1.21 11.59; Si85 1.11 1.42 13.17; Si88 3.96 4.05 13.02; Si91 1.15 5.25 13.03; N94 2.29 4.03 13.33; N99 -0.10 2.58 12.89; O133 2.34 1.47 14.27; O151 0.15 0.30 13.94; H152 2.35 3.88 16.80; H153 0.63 -0.38 14.42; O154 2.89 3.31 16.25; H155 2.11 3.62 14.23; H156 3.58 3.88 15.87"}, "notes_on_the_results": {"doubts": ["The crystal's own narrow channels run straight through the slab, to its held back. Its lowest empty level lies at its back."]}, "run_times": ["search for the lowest product with the learned potential PET-MAD and D3(BJ), 2 runs (153 to 156 atoms): 1,026 to 1,071 s each on 16 vCPUs (AMD EPYC).", "search for the step's paths with the learned potential PET-MAD and D3(BJ) (156 atoms): 14,608 s on 16 vCPUs (AMD EPYC).", "starts for a second search with the learned potential PET-MAD and D3(BJ) (156 atoms): 485 s on 8 vCPUs (AMD EPYC).", "searches for saddles and their ends with a learned potential, and not DFT (156 atoms): 162 s on one shared H100.", "single points on a second search's paths with the learned potential PET-MAD and D3(BJ) (156 atoms): 466 s on 4 vCPUs (AMD EPYC).", "first guesses at the step's saddles with the learned potential PET-MAD and D3(BJ) (153 atoms): 639 s on 16 vCPUs (AMD EPYC).", "relaxations with a learned potential, and not DFT (153 atoms): 78 s on one shared H100.", "checks of the proposed structures with the learned potential PET-MAD and D3(BJ) (153 atoms): 44 s on 8 vCPUs (AMD EPYC).", "search for adsorbed complexes with the learned potential PET-MAD and D3(BJ), 2 runs (156 atoms): 1,208 to 1,228 s each on 16 vCPUs (AMD EPYC).", "single points of a molecule or a capped cluster in HSE06-D3(BJ), ωB97M-V, r²SCAN+rVV10, in a triple-zeta basis, in PySCF, 9 runs (3 to 24 atoms): 10 to 578 s each on 8 vCPUs (AMD EPYC).", "CCSD(T) of a molecule or a capped cluster in a triple-zeta basis, with MP2 in a quadruple-zeta one, in PySCF, 7 runs (18 to 24 atoms): 588 to 1,323 s each on 16 vCPUs (AMD EPYC).", "CCSD(T) of a molecule or a capped cluster in a triple-zeta basis, with MP2 in a quadruple-zeta one, in PySCF, 2 runs (3 atoms): 6 to 14 s each on 8 vCPUs (AMD EPYC)."]}